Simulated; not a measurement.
{"formula": "Mg6Rh2Ag", "space_group": "P-3m1", "property": "relaxed structure and formation energy", "method": {"name": "r²SCAN", "program": "dft", "known_error": "On alloys and other crystals with few anions or none in our tests, it missed measured formation enthalpies by 0.05 eV per atom and volumes by 1.5% on average. Its competing phases and elements may have used any of our builds. Put on one zero, their energies agreed within 0.13 meV per atom in nine of ten, but about one magnetic run in fifty ended in another state."}, "notes": ["A learned potential took the relaxation's first steps, and DFT finished it. No distortion of lower symmetry was looked for, except any that an order of spins or orbitals brings, so the crystal may be unstable against one.", "The hull is built from a list of measured and predicted phases of these elements, in the same method. Most of those were relaxed by a learned potential and then loosely by DFT, which in a few left the potential's cell as it was.", "In our tests the cohesive energies of 22 transition metals missed by 0.4 eV per atom on average, and a compound carries its elements' errors in proportion.", "The states at the Fermi level are averaged over about 0.1 eV.", "A label such as Mg1 counts that element's sites, in the structure's order.", "The formation energy is relative to hcp Mg, fcc Rh and fcc Ag.", "Our list of phases has no other structure of this formula, so none was compared."], "values": {"formation_energy_eV_per_atom": -0.296, "energy_above_hull_meV_per_atom": 46, "cohesive_energy_eV_per_atom": 2.96, "band_gap_eV": 0.0, "states_at_fermi_level_per_eV_per_atom": 0.48, "unenhanced_sommerfeld_coefficient_mJ_per_K2_per_mol_of_atoms": 1.13, "density_g_per_cm3": 4.93, "volume_Å3_per_atom": 17.19, "magnetic_order": "none", "dimensions_of_bonding": 3, "is_polar": false, "nearest_neighbours_Å": {"Mg–Ag": 2.62, "Mg–Rh": 2.71}, "neighbours": {"Mg1": "1 Ag at 2.62 Å, 3 Rh at 2.71 Å and 7 Mg (3 at 2.87, 3 at 3.18 and 1 at 3.28 Å)", "Mg2": "3 Ag at 2.78 Å, 4 Rh (1 at 2.87 and 3 at 2.89 Å) and 7 Mg (1 at 2.91, 3 at 3.14 and 3 at 3.18 Å)", "Mg3": "4 Rh (1 at 2.75 and 3 at 3.16 Å) and 7 Mg (3 at 2.83, 3 at 2.87 and 1 at 2.91 Å)", "Rh": "11 Mg at 2.71 to 3.16 Å", "Ag": "8 Mg (2 at 2.62 and 6 at 2.78 Å) [cube]"}, "shortest_distances_of_other_pairs_Å": {"Rh–Ag": 3.33}, "lowest_mixture_of_other_formulas": [{"formula": "Mg2Rh", "space_group": "I4/mmm", "share_of_atoms": 0.589, "formation_energy_eV_per_atom": -0.429, "structure_is_from": "the Materials Project"}, {"formula": "MgAg", "space_group": "Pm-3m", "share_of_atoms": 0.222, "formation_energy_eV_per_atom": -0.211, "structure_is_from": "the Materials Project"}, {"formula": "Mg44Rh7", "space_group": "F-43m", "share_of_atoms": 0.189, "formation_energy_eV_per_atom": -0.228, "structure_is_from": "the Materials Project"}], "energy_above_that_mixture_meV_per_atom": 46}, "structure": {"cell": {"a": 4.576, "c": 8.531}, "sites": [["Mg", "2c", 0, 0, 0.3076], ["Mg", "2d", "1/3", "2/3", 0.0997], ["Mg", "2d", "1/3", "2/3", 0.4404], ["Rh", "2d", "1/3", "2/3", 0.7633], ["Ag", "1a", 0, 0, 0]], "relaxed_in": "r²SCAN", "before_relaxation": {"source": "a calculated one from the Alexandria database", "space_group": "P-3m1", "cell": {"a": 4.602, "c": 8.63}, "sites": [["Mg", "2c", 0, 0, 0.3069], ["Mg", "2d", "1/3", "2/3", 0.0997], ["Mg", "2d", "1/3", "2/3", 0.4395], ["Rh", "2d", "1/3", "2/3", 0.7602], ["Ag", "1a", 0, 0, 0]]}}, "notes_on_the_results": {"notes": ["No lower state came from starting with parallel or opposed spins."]}, "run_times": {"relaxation_and_ground_state": ["The learned potential PET-MAD, first guess at the structure, which DFT may not use (9 atoms): 13 s on 4 vCPUs (AMD EPYC).", "r²SCAN single point, 8 runs (9 atoms): from 6 s (243 k-points, light settings) to 17 s (726 k-points) on 4 vCPUs (AMD EPYC), summing to 91 s.", "r²SCAN single point, 4 runs (18 atoms, 128 k-points, spin-polarised, light settings): 8 to 18 s each on 16 vCPUs (AMD EPYC), summing to 51 s.", "r²SCAN relaxation, 2 runs (9 atoms): 7 s (320 k-points, 5 steps) and 9 s (726 k-points, 4 steps) on 16 vCPUs (AMD EPYC).", "r²SCAN single point with band energies (9 atoms, 375 k-points, bands at 178 k-points): 7 s on 16 vCPUs (AMD EPYC).", "Together these used 27 vCPU-minutes."]}}